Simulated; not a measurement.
{"formula": "Lu2Pt", "space_group": "Pnma", "property": "plasma frequency and Fermi velocity", "method": {"name": "r²SCAN", "program": "The DFT code and BoltzTraP2 26.3.1", "known_error": "In our tests on 28 metals, its plasma frequencies missed the measured ones by 13% in the median and were mostly too high, most of all in the magnets Fe and FeSn, at 1.7 and 2.6 times the measured."}, "notes": ["BoltzTraP2 interpolated the bands from 882 irreducible k-points. The sums over the Fermi surface are at 300 K, without spin–orbit coupling. The plasma frequency is Drude's, unscreened. All electrons are taken to have one mean free path λ, which isn't calculated. Correlations that make electrons heavier are left out."], "structure": {"cell": {"a": 6.954, "b": 4.663, "c": 8.55}, "sites": [["Lu", "4c", 0.0118, 0.25, 0.1687], ["Lu", "4c", 0.1445, 0.25, 0.5781], ["Pt", "4c", 0.2416, 0.25, 0.9035]], "relaxed_in": "r²SCAN", "starting_structure": "a calculated one from the Materials Project"}, "values": {"plasma_frequency_eV": 2.43, "rms_fermi_velocity_1e5_m_per_s": 2.57, "resistivity_times_mean_free_path_1e-16_ohm_m2": 22.7, "lowest_plasma_frequency_eV": 1.71, "highest_plasma_frequency_eV": 3.01, "resistivity_times_mean_free_path_along_best_axis_1e-16_ohm_m2": 15.4, "resistivity_times_mean_free_path_along_worst_axis_1e-16_ohm_m2": 41.4}, "ground_state": {"method": "r²SCAN", "program": "dft", "energy_above_hull_meV_per_atom": 0, "magnetic_order": "none"}, "notes_on_the_results": {"notes": ["The plasma frequency is 3.01 eV along b, 2.39 along c and 1.71 along a, with a root mean square of 2.43. On their own k-mesh, these sums have 0.79 states per eV and atom at the Fermi level.", "The resistivity times λ is 15.4 × 10⁻¹⁶ Ω m² along b, 23.2 along c and 41.4 along a, with a harmonic mean of 22.7."]}, "run_times": {"this_property": ["r²SCAN single point with band energies, 8 runs (12 atoms, 168 k-points): from 20 s (bands at 60 k-points) to 57 s (bands at 320 k-points) on 16 vCPUs, summing to 5.5 min.", "BoltzTraP2, band interpolation and Boltzmann transport, 4 runs (12 atoms, 8 bands): from 2 s (60 irreducible k-points) to 8 s (882 irreducible k-points) on 4 vCPUs (Intel Xeon), summing to 16 s.", "Together these used 89 vCPU-minutes."]}}